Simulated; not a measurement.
{"formula": "Mg2CrWO6", "space_group": "P1", "property": "magnetic ground state among collinear orders", "method": {"name": "r²SCAN+U (U = 1 eV on Cr and 3 eV on W)", "program": "dft", "known_error": "On oxides and halides with a U in our tests, it told rightly whether a magnet has a net moment or is an antiferromagnet in 158 of 184, missed measured ordered moments by 0.3 μB on average, and gave an order to 10 of 11 that really have none. Its competing phases and elements may have used any of our builds. Put on one zero, their energies agreed within 0.13 meV per atom in nine of ten, but about one magnetic run in fifty ended in another state."}, "notes": ["The moments are spins alone, and a site's is that within a sphere whose radius is about 0.4 of its atom's shortest bond. That holds only a third to three quarters of a 4d or 5d ion's spin.", "A label such as O6 counts that element's sites, in the structure's order.", "The values with spin–orbit coupling rest on a further run, with no atom moved and the spins started along c. All the others leave it out.", "The gap in r²SCAN+U may be too narrow, but a U on Mo or W can also open a gap in a crystal that is really a metal.", "The magnetic orders were compared without spin–orbit coupling, which is strong on W, and can change which is lowest.", "With a U, an order of the d orbitals can distort a crystal far more than it really does."], "caution": "Some of these results are doubtful; see the notes after them.", "structure": {"cell": {"a": 5.072, "b": 5.123, "c": 5.424, "alpha": 62.14, "beta": 62.71, "gamma": 60.4}, "sites": [["Mg", "1a", 0, 0, 0], ["Mg", "1a", 0.4967, 0.5067, 0.5056], ["Cr", "1a", 0.7886, 0.8001, 0.623], ["W", "1a", 0.2874, 0.3006, 0.1241], ["O", "1a", 0.0689, 0.4156, 0.8451], ["O", "1a", 0.1731, 0.9177, 0.3384], ["O", "1a", 0.4036, 0.6849, 0.8377], ["O", "1a", 0.5516, 0.1864, 0.3415], ["O", "1a", 0.6727, 0.0846, 0.8344], ["O", "1a", 0.9048, 0.5843, 0.333]], "relaxed_in": "r²SCAN+U (U = 1 eV on Cr and 3 eV on W)", "starting_structure": "a calculated one from the Materials Project"}, "values": {"magnetic_order": "antiferromagnetic", "kind_of_order_is_decided_in_this_method": true, "net_moment_μB_per_formula_unit": 0.0, "site_moments_μB": {"Cr": [2.45, -2.45], "W": [0.41, -0.41], "O6": [0.03, -0.03]}, "with_spin_orbit": {"sizes_of_spin_moments_μB": {"Cr": 2.45, "W": 0.39}}, "without_it_on_the_same_k_points": {"sizes_of_spin_moments_μB": {"Cr": 2.45, "W": 0.41}}, "list_of_orders": [{"order": "the ground state's order (spins opposed in half of the Cr–W pairs at 3.71 Å, half at 3.74 Å, half at 3.76 Å and all of the Cr–Cr pairs at 5.07 Å)", "energy_meV_per_magnetic_atom": -15.9}, {"order": "spins opposed in half of the Cr–W pairs at 3.71 Å, half at 3.74 Å, half at 3.76 Å and none of the Cr–Cr pairs at 5.07 Å", "energy_meV_per_magnetic_atom": -14.0}, {"order": "spins opposed in 1/4 of the Cr–W pairs at 3.71 Å, 1/4 at 3.74 Å, 3/4 at 3.76 Å and none of the Cr–Cr pairs at 5.07 Å", "energy_meV_per_magnetic_atom": -8.7}, {"order": "spins opposed in all of the Cr–W pairs at 3.71 Å, none at 3.74 Å, all at 3.76 Å and all of the Cr–Cr pairs at 5.07 Å", "energy_meV_per_magnetic_atom": -1.7}, {"order": "parallel spins", "energy_meV_per_magnetic_atom": 0}, {"order": "Cr opposed to W (spins opposed in all of the Cr–W pairs at 3.71 Å, all at 3.74 Å, all at 3.76 Å and none of the Cr–Cr pairs at 5.07 Å)", "energy_meV_per_magnetic_atom": 13.5}]}, "ground_state": {"method": "r²SCAN+U", "program": "dft", "energy_above_hull_meV_per_atom": 82}, "notes_on_the_results": {"notes": ["By their coarse meshes of k-points, the list's energies can be several meV off.", "The crystal's relaxation began in space group R3 with 10 atoms in the primitive cell, and didn't keep that symmetry.", "Learned potentials relaxed some other structures of this formula and put them higher, and DFT didn't calculate them, so one may still be lower.", "The lowest calculated mixture of competing phases rests on the fitted energy of W, with which that metal's compounds are usually off by 0.1 eV for each of its atoms, and seldom by over 0.3. Alloys and other metal-rich compounds of W are left out in r²SCAN+U, and one of them might lower the mixture.", "Spins are opposed in half of the Cr–W pairs at 3.71 Å and in half at 3.75 Å. The spins form (111) layers 2.1 Å apart, two up and two down. The pairs that O bridges at over 140° are Cr–O–W at 3.71 Å (141°), all opposed.", "This is the lowest state found from 19 collinear starts. The list's distances and energies, per Cr or W atom, are from rougher runs with fewer k-points, on the structure relaxed from parallel spins. With the two compared states relaxed and with the full k-points, this state lies 16.9 meV per Cr or W atom below parallel spins. The list leaves out further states, from −3.7 up.", "The electrons with a U may settle in several states, and this is the lowest that a search found in this cell. The orbitals with a U have less symmetry than the starting structure, and the atoms were free to follow. A run that starts from free atoms' orbitals, with high parallel spins, ends instead in a metal. That lies 22 meV per atom above the lowest state that a search of the orbitals finds, with both on a starting guess that a learned potential had relaxed and DFT hadn't."]}}